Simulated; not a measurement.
{"formula": "CaCr2Al10", "space_group": "P4/nmm", "property": "surface energy and work function", "of": {"face": "(2 1 0)", "terminations": ["half a plane of Al, with Al (out of 4 Al) at 0.37 Å, half a plane of Al at 1.26 Å, half a plane of Al at 1.61 Å, 2 Al (out of CrAl3) at 2.13 Å, 2 Ca at 2.25 Å, CrAl (out of CrAl3) at 2.37 Å, 2 Al at 2.90 Å, 3 Al (out of 4 Al) at 3.22 Å and CrAl at 3.64 Å beneath it as cut", "Al (out of 4 Al), with 2 Al (out of CrAl3) at 0.86 Å, CrAl (out of CrAl3) at 1.09 Å, half a plane of Al at 1.63 Å, half a plane of Al at 1.94 Å, CrAl at 2.37 Å, CrAl at 2.47 Å, 3 Al (out of 4 Al) at 2.90 Å, half a plane of Al at 3.20 Å and CrAl3 at 3.74 Å beneath it as cut"]}, "method": {"name": "r²SCAN on a slab", "program": "dft"}, "notes": ["The cut isn't flat, but goes round some atoms.", "The cut breaks 25.4 Al–Al (2.64 to 3.17 Å), 16.0 Ca–Al (3.18 to 3.58 Å), 10.7 Cr–Al (2.56 to 2.78 Å) and 4.0 Ca–Cr (3.37 to 3.61 Å) bonds per nm², for the two new faces together.", "The slab's two sides differ, so its energy and stress are their means, and any pair of numbers is in the order of the terminations.", "The slab is bare and stoichiometric. A learned potential (PET-OMat) chose its cut and starting positions, from which r²SCAN relaxed it, with its middle held.", "The remaining notes are on the crystal's structure and ground state.", "r²SCAN puts the magnetic metals Cr, Fe and Co too low in energy beside many of their compounds, so one that has been made can seem unstable, most of all where that element is among its competing phases.", "r²SCAN can give a metal moments that are too large, or that the real one lacks, and can choose the wrong order."], "caution": "Some of these results are doubtful; see the notes after them.", "values": {"mean_surface_energy_J_per_m2": null, "work_function_eV": null}, "structure": {"origin_choice": 2, "cell": {"a": 12.91, "c": 5.185}, "sites": [["Ca", "2a", 0.75, 0.25, 0], ["Ca", "2c", 0.25, 0.25, 0.4873], ["Cr", "8i", 0.25, 0.5091, 0.7501], ["Al", "8g", 0.0753, 0.9247, 0], ["Al", "8h", 0.136, 0.864, 0.5], ["Al", "8i", 0.25, 0.0085, 0.2523], ["Al", "8j", 0.0758, 0.0758, 0.5183], ["Al", "8j", 0.1397, 0.1397, 0.9748]], "relaxed_in": "r²SCAN", "starting_structure": "a calculated one from the Materials Project", "slab": {"atoms": 104, "thickness_A": 11.5, "surface_cell": {"a": 5.19, "b": 28.87, "gamma": 90.0}}}, "ground_state": {"method": "r²SCAN", "program": "dft", "energy_above_hull_meV_per_atom": 16, "magnetic_order": "antiferromagnetic"}, "notes_on_the_results": {"notes": ["The slab, or the cell that it's set against, may not have kept the crystal's state of spins and orbitals. So its figures are unreliable, and none is given as a value.", "The remaining notes are on the crystal's structure and ground state.", "Against the structure on which the magnetic orders were first compared, the lowest one's relaxation shifts atoms by up to 0.06 Å."], "on_the_method": {"known_error": "None applies, since it gives no value."}}, "run_times": {"this_property": ["The learned potential PET-OMat, first guess at the structure, which DFT may not use (52 atoms): 9 s on 4 vCPUs (AMD EPYC).", "The learned potential PET-OMat, screening and relaxations of candidate slabs, 5 runs: from 9 s (at most 96 atoms) to 5.7 min (at most 200 atoms, 8 faces) on 16 vCPUs (AMD EPYC), summing to 10 min.", "r²SCAN relaxation in a fixed cell, 6 runs (spin-polarised, cell with vacuum): from 78 s (52 atoms, 21 k-points, 4 steps) to 8.0 min (104 atoms, 14 k-points, 7 steps) on 16 vCPUs (AMD EPYC), summing to 25 min.", "r²SCAN single point, 9 runs (spin-polarised): from 1.8 min (52 atoms, 55 k-points, cell with vacuum) to 7.0 min (104 atoms, 22 k-points, cell with vacuum) on 16 vCPUs (AMD EPYC), summing to 34 min.", "Together these used 19 vCPU-hours.", "These runs were for 6 cuts of its faces together."]}}